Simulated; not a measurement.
{"material": "P-6m2 MoP(10-11) on P6₃/mmc C(0001)", "family": "joints between two conductors", "design": {"substrate": "C P6_3/mmc", "film": "MoP", "fit": 1}, "method": "One abrupt interface between two stoichiometric slabs in vacuum, at 0 K, with the film strained to the substrate. Indices are on the axes of each space group's standard setting. Each crystal was relaxed beforehand in r²SCAN+rVV10 in VASP. The learned potential PET-MAD ranked its faces and endings, and with D3 chose the arrangement, and but for magnetic metals and some other magnets set the film's thinning and inner displacements and each slab's far face, which DFT holds as they are. r²SCAN+rVV10 in our DFT code (PAW, 480 eV, dipole correction) relaxed up to 6 Å on each side of the interface, and the same atoms of each slab alone, for up to three pairs of endings. The values are those of the pair with the highest work of separation less the cost of its two cuts, which is the potential's less what the bare slabs gain in DFT.", "check_against_measurements": {"summary": "The works were compared with published values for 30 pairs. The 6 pairs of solid elements, whose values rest on estimated surface energies, were 0.27 J/m² off (root mean square), but the 24 of a metal on a carbide, nitride or boride, mostly measured as liquid drops and then raised by 28% (the median by which the solid metals' calculated surface energies exceed their liquids' measured surface tensions), were 1.3 J/m² too high on average, and their differences hardly beat predicting none (1.15 against 1.26 J/m²). The work functions of 41 faces, nearly all of elements, were 0.31 eV off, and 0.11 eV too low on average. Works between other compounds, and the distance, are unchecked. About a fifth of the library was added after this comparison: most of its magnets, ordered alloys and semimetals, every crystal of over 24 atoms, and those with Pr, Nd or a noble gas.", "properties": {"work of separation": {"bar": "missed, with an error in a change of 1.18 J/m², against a bar of 0.45 and 1.44 for predicting no change", "least_change_taken_as_resolved": "1.45 J/m²"}, "contact potential": {"bar": "missed, with an error in a change of 0.41 eV, against a bar of 0.30 and 0.82 for predicting no change", "least_change_taken_as_resolved": "0.45 eV"}}}, "warnings": ["Nothing tests how far the two crystals would react in time, or whether this interface could be grown. Other faces, endings or oxygen contents can give very different values."], "caution": "Some of these results are doubtful; see the notes after them.", "substrate": {"formula": "C", "space_group": "P6_3/mmc", "lattice_lengths_A": [2.456, 2.456, 6.64], "face": "(0001)", "cells_in_the_ending": 1, "outer_planes_before_relaxing": "C₂, C₂ at 3.3 Å", "bare_work_function_eV": 4.32}, "film": {"formula": "MoP", "space_group": "P-6m2", "lattice_lengths_A": [3.229, 3.229, 3.18], "face": "(10-11)", "cells_in_the_ending": 1, "outer_planes_before_relaxing": "Mo, P at 0.4 Å, Mo at 2.1 Å, P at 2.5 Å", "on_the_relaxed_bare_face": "each element's outermost atom lies at a depth of 0.0 Å for Mo and 0.0 Å for P", "note": "The lattice lengths are the unstrained crystal's, and the bare levels the strained film's.", "bare_work_function_eV": 4.3}, "fit": "3 cells of MoP(10-11) on 8 of C(0001), with [1-10-1] along [5-4-10], in 41.8 Å² and 100 atoms; the film is strained by +1.4% and +0.4% in the plane and −0.3% along its normal", "values": {"work_of_separation_J_per_m2": 0.5, "shortest_distance_across_A": 3.22, "contact_potential_eV": -0.02}, "standard_errors": {"contact_potential_eV": 0.05}, "definitions": {"work_of_separation_J_per_m2": "The energy to part the interface into two relaxed slabs, with the film still strained.", "shortest_distance_across_A": "The shortest distance between an atom of the substrate and one of the film.", "contact_potential_eV": "The film's work function less the substrate's, on the bare faces that join.", "standard_errors": "Rough allowances for tied endings, a field in a slab, charge in r²SCAN's bands or a semimetal's gap on the k-mesh. They aren't statistical, and leave out the method's own error."}, "search": ["the learned potential PET-MAD, with D3's dispersion, relaxed 32 placings, and has a work of separation of 0.37 J/m² for this one", "C ends, before relaxing and in one cell of its face, in C₂, C₂ at 3.3 Å", "MoP ends, before relaxing and in one cell of its face, in Mo, P at 0.4 Å, Mo at 2.1 Å, P at 2.5 Å"], "other_endings": [], "bonding": "shortest distance across 3.22 Å (Mo–C, the film's atom first); contacts within 1.17 times their covalent radii and 0.7 Å of both atoms' shortest: none", "structure": {"cell_A": [[-1.228, 6.381, 0.0], [-6.14, -2.127, 0.0], [0.0, 0.0, 38.4]], "symbols": "C C C C C C C C C C C C C C C C C C C C C C C C C C C C C C C C C C C C C C C C C C C C C C C C C C C C C C C C C C C C C C C C P Mo P Mo P Mo P Mo P Mo P Mo P Mo P Mo P Mo P Mo P Mo P Mo P Mo P Mo P Mo P Mo P Mo P Mo", "substrate_atoms": 64, "positions_from_the_learned_potential_A": [[-4.93, -0.0, 7.01], [-4.93, 1.41, 7.01], [-4.92, -0.0, 10.51], [-3.69, 0.71, 10.51], [-4.81, -0.05, 13.99], [-4.81, 1.37, 13.99], [-4.78, -0.07, 17.36], [-3.56, 0.64, 17.36], [-6.16, 2.12, 7.01], [-6.16, 3.54, 7.01], [-6.15, 2.12, 10.51], [-4.92, 2.83, 10.51], [-6.04, 2.08, 13.99], [-6.04, 3.5, 13.99], [-6.01, 2.05, 17.36], [-4.78, 2.76, 17.36], [-2.48, -0.0, 7.01], [-2.48, 1.41, 7.01], [-2.46, -0.0, 10.51], [-1.23, 0.71, 10.51], [-2.36, -0.05, 13.99], [-2.36, 1.37, 13.99], [-2.33, -0.08, 17.36], [-1.1, 0.63, 17.35], [-3.7, 2.12, 7.01], [-3.7, 3.54, 7.01], [-3.69, 2.12, 10.51], [-2.46, 2.83, 10.51], [-3.59, 2.08, 13.99], [-3.59, 3.5, 13.99], [-3.55, 2.05, 17.36], [-2.33, 2.76, 17.36], [-4.93, 4.25, 7.01], [-3.7, -0.71, 7.01], [-4.92, 4.25, 10.51], [-3.69, 4.96, 10.51], [-4.81, 4.21, 13.99], [-3.59, -0.76, 13.99], [-4.78, 4.18, 17.36], [-3.55, 4.89, 17.35], [-0.02, -0.0, 7.01], [-6.16, -0.71, 7.01], [-0.01, -0.0, 10.51], [-4.92, -1.42, 10.51], [-7.27, 4.21, 13.99], [-6.04, -0.76, 13.99], [-7.24, 4.18, 17.35], [-4.78, -1.49, 17.36], [-1.25, 2.12, 7.01], [-1.25, 3.54, 7.01], [-1.23, 2.12, 10.51], [-6.15, 0.71, 10.51], [-1.13, 2.08, 13.99], [-1.13, 3.5, 13.99], [-1.1, 2.05, 17.36], [-6.01, 0.63, 17.36], [-2.48, 4.25, 7.01], [-2.48, 5.67, 7.01], [-2.46, 4.25, 10.51], [-1.23, 4.96, 10.51], [-2.36, 4.21, 13.99], [-2.36, 5.62, 13.99], [-2.33, 4.18, 17.35], [-1.1, 4.89, 17.36], [-6.01, 0.16, 31.39], [-3.88, -1.07, 30.89], [-3.61, 0.66, 29.27], [-6.02, 0.16, 28.91], [-5.72, 1.88, 27.19], [-3.61, 0.66, 26.83], [-4.96, -0.45, 25.09], [-5.71, 1.87, 24.75], [-2.58, 0.06, 23.03], [-4.96, -0.45, 22.67], [-4.7, 1.29, 20.75], [-5.47, 3.63, 20.75], [-4.37, 2.99, 31.39], [-2.24, 1.76, 30.89], [-1.97, 3.5, 29.27], [-4.38, 3.0, 28.91], [-4.09, 4.72, 27.19], [-1.98, 3.5, 26.83], [-3.33, 2.39, 25.09], [-4.08, 4.71, 24.75], [-0.94, 2.9, 23.03], [-3.32, 2.38, 22.67], [-3.07, 4.13, 20.76], [-2.6, 0.08, 20.74], [-2.73, 5.83, 31.39], [-6.74, 2.47, 30.89], [-6.47, 4.2, 29.27], [-2.75, 5.83, 28.91], [-1.22, 1.17, 27.19], [-6.48, 4.21, 26.83], [-1.69, 5.22, 25.09], [-1.21, 1.16, 24.75], [-5.44, 3.61, 23.03], [-1.68, 5.22, 22.67], [-0.2, 0.59, 20.75], [-0.97, 2.92, 20.76]], "relaxed_positions_A": [[-4.93, -0.0, 7.01], [-4.93, 1.41, 7.01], [-4.92, -0.0, 10.51], [-3.69, 0.71, 10.51], [-4.84, -0.02, 13.94], [-4.84, 1.4, 13.94], [-4.77, -0.08, 17.34], [-3.54, 0.63, 17.37], [-6.16, 2.12, 7.01], [-6.16, 3.54, 7.01], [-6.15, 2.12, 10.51], [-4.92, 2.83, 10.51], [-6.07, 2.11, 13.94], [-6.07, 3.52, 13.94], [-6.0, 2.05, 17.32], [-4.77, 2.75, 17.34], [-2.48, -0.0, 7.01], [-2.48, 1.41, 7.01], [-2.46, -0.0, 10.51], [-1.23, 0.71, 10.51], [-2.38, -0.02, 13.94], [-2.38, 1.4, 13.94], [-2.31, -0.09, 17.37], [-1.09, 0.62, 17.33], [-3.7, 2.12, 7.01], [-3.7, 3.54, 7.01], [-3.69, 2.12, 10.51], [-2.46, 2.83, 10.51], [-3.61, 2.11, 13.94], [-3.61, 3.52, 13.94], [-3.54, 2.04, 17.34], [-2.32, 2.75, 17.33], [-4.93, 4.25, 7.01], [-3.7, -0.71, 7.01], [-4.92, 4.25, 10.51], [-3.69, 4.96, 10.51], [-4.84, 4.23, 13.94], [-3.61, -0.73, 13.94], [-4.77, 4.17, 17.35], [-3.54, 4.88, 17.34], [-0.02, -0.0, 7.01], [-6.16, -0.71, 7.01], [-0.01, -0.0, 10.51], [-4.92, -1.42, 10.51], [-7.3, 4.23, 13.94], [-6.07, -0.73, 13.94], [-7.23, 4.17, 17.31], [-4.77, -1.5, 17.34], [-1.25, 2.12, 7.01], [-1.25, 3.54, 7.01], [-1.23, 2.12, 10.51], [-6.15, 0.71, 10.51], [-1.16, 2.11, 13.94], [-1.15, 3.52, 13.94], [-1.09, 2.04, 17.35], [-6.0, 0.63, 17.34], [-2.48, 4.25, 7.01], [-2.48, 5.67, 7.01], [-2.46, 4.25, 10.51], [-1.23, 4.96, 10.51], [-2.38, 4.23, 13.94], [-2.38, 5.65, 13.94], [-2.32, 4.17, 17.31], [-1.09, 4.88, 17.3], [-6.02, 0.17, 31.26], [-3.89, -1.06, 30.76], [-3.62, 0.67, 29.14], [-6.03, 0.17, 28.77], [-5.74, 1.89, 27.05], [-3.63, 0.67, 26.69], [-4.96, -0.45, 24.95], [-5.72, 1.88, 24.61], [-2.55, 0.05, 22.89], [-4.94, -0.46, 22.53], [-4.72, 1.3, 20.68], [-5.43, 3.62, 20.57], [-4.38, 3.01, 31.26], [-2.25, 1.78, 30.76], [-1.98, 3.51, 29.14], [-4.4, 3.01, 28.77], [-4.1, 4.73, 27.05], [-1.99, 3.51, 26.69], [-3.32, 2.39, 24.95], [-4.08, 4.71, 24.61], [-0.91, 2.88, 22.89], [-3.31, 2.37, 22.53], [-3.07, 4.14, 20.67], [-2.58, 0.07, 20.57], [-2.75, 5.84, 31.26], [-6.75, 2.48, 30.76], [-6.49, 4.22, 29.14], [-2.76, 5.84, 28.77], [-1.24, 1.18, 27.05], [-6.49, 4.22, 26.69], [-1.68, 5.22, 24.95], [-1.21, 1.17, 24.61], [-5.41, 3.6, 22.89], [-1.67, 5.21, 22.52], [-0.21, 0.59, 20.67], [-0.94, 2.89, 20.57]], "largest_force_eV_per_A": 0.074}, "notes_on_the_results": {"warnings": ["C has few states at its Fermi level, which its faces, strain or doping can therefore move, and it's calculated without spin–orbit coupling. On this k-mesh its slab shows a gap of 0.11 eV, within which that level is unsure, and the standard errors allow half of it."]}, "run_times": ["structure search with the learned potential PET-MAD and D3 (100 atoms): 479 s on 16 vCPUs (AMD EPYC).", "r²SCAN+rVV10 relaxation of a slab in our DFT code, 3 runs (36 to 100 atoms): 78 to 353 s each on 16 vCPUs (AMD EPYC, Intel Xeon).", "r²SCAN+rVV10 single point of a slab in our DFT code (100 atoms): 145 s on 60 vCPUs (AMD EPYC).", "r²SCAN+rVV10 single point of a slab in our DFT code, 2 runs (36 to 64 atoms): 100 to 186 s each on 16 vCPUs (Intel Xeon)."]}